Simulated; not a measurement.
{"formula": "CaMnOSe", "space_group": "Cmc2_1", "property": "piezoelectric response", "method": {"name": "r²SCAN, from the Berry phases and stresses of strained cells, the Born charges and the vibrations at Γ, at 0 K, with those charges from Berry phases, and with the electronic permittivity in HSE06, in its magnetic order and averaged over that order's domains", "program": "dft", "known_error": "In our tests of r²SCAN on three crystals like wurtzite, d₃₃ was 2 to 20% from the measured one, and a soft crystal's coefficients, or those whose electrons' and atoms' parts largely cancel, can be much further off; none of those tests was on a magnet."}, "notes": ["Perturbation theory here doesn't take r²SCAN with spin, so the electronic permittivity, on which k² and g rest in part, is HSE06's. In our tests HSE06's electronic permittivity was 5% below the measured one in MnO, and 7 to 25% below PBEsol+U's in four oxides.", "The coefficients are the independent ones of one structural domain, in Voigt's notation, with x along a and y in the plane of a and b. e is for a held strain, and d for a free crystal. Both change sign in the inverted crystal.", "The remaining notes are on the crystal's structure and ground state.", "r²SCAN can choose the wrong magnetic order, or give one to a crystal that really has none."], "caution": "The crystal's structure or ground state is in some doubt; see the notes after the results.", "values": {"largest_longitudinal_e_C_per_m2": 0.33, "largest_longitudinal_d_pC_per_N": 6.5, "largest_shear_d_pC_per_N": 14.5, "size_of_hydrostatic_d_pC_per_N": 1.5, "largest_longitudinal_g_mV_m_per_N": 71.8, "largest_thickness_coupling_k2_percent": 1.3, "largest_shear_thickness_coupling_k2_percent": 5.2, "largest_clamped_film_e31f_C_per_m2": 0.48, "largest_harvesting_figure_GPa": 2.6, "e_C_per_m2": {"e15": -0.27, "e24": -0.34, "e31": -0.15, "e32": -0.25, "e33": 0.15}, "d_pC_per_N": {"d15": -10.6, "d24": -14.5, "d31": -0.4, "d32": -3.5, "d33": 2.4}, "elastic_constants_GPa": {"C11": 111, "C12": 54.1, "C13": 32.9, "C22": 94.2, "C23": 40.5, "C33": 128, "C44": 23.5, "C55": 25.3, "C66": 39.6}}, "structure": {"cell": {"a": 3.882, "b": 13.528, "c": 5.949}, "sites": [["Ca", "4a", 0, 0.1629, 0], ["Mn", "4a", 0, 0.4504, 0.1204], ["O", "4a", 0, 0.4262, 0.4495], ["Se", "4a", 0, 0.162, 0.4951]], "relaxed_in": "r²SCAN", "starting_structure": "a calculated one from the Open Quantum Materials Database"}, "ground_state": {"method": "r²SCAN", "program": "dft", "energy_above_hull_meV_per_atom": 0, "magnetic_order": "antiferromagnetic"}, "notes_on_the_results": {"notes": ["The longitudinal e is largest in size along (x, y, z) = (0.00, 0.85, 0.53), at −0.33 C/m². Of that, +0.20 comes from the electrons with the atoms held, and −0.53 from the atoms' shifts.", "A plate's most nearly longitudinal thickness vibration has a coupling k² of up to 1.3%, with the plate's normal along (x, y, z) = (0.00, 0.85, 0.52). Along it, the static permittivity with the cell held is 9.8, and the stiffness against stretching is 94 GPa. A shear thickness vibration's k² is up to 5.2%, with the normal along b. Its motion is along (x, y, z) = (0.00, 0.00, 1.00), with an e of 0.34 C/m² in size and a stiffness at zero field of 23.5 GPa. The static permittivity along that normal is 10.1.", "In a film that its substrate holds in the plane, the transverse coefficient e₃₁,f, which is the charge on its faces for a stretch in the plane, is up to 0.48 C/m² in size, with the film's normal along (x, y, z) = (0.00, 0.90, 0.44). With that normal, e₃₁,f is +0.48 C/m² for a stretch along (x, y, z) = (0.00, −0.44, 0.90), against +0.07 for one across that. Of the +0.48, −0.38 comes from the electrons with the atoms held, and +0.86 from the atoms' shifts. The harvesting figure e₃₁,f²/ε is up to 2.6 GPa, with the normal along (x, y, z) = (0.00, 0.89, 0.45), where the film's relative permittivity is 10.1.", "In size, the largest longitudinal d is 6.5 pC/N, along (x, y, z) = (0.00, 0.84, 0.54). The largest voltage coefficient g of a plate with electrodes on its faces, which is d over the free crystal's permittivity, both along its normal, is 71.8 mV m/N, along (x, y, z) = (0.00, 0.83, 0.56). The largest shear coefficient of any cut is 14.5 pC/N in size, with the field along b, and the shear in a plane that contains the field. The hydrostatic coefficient, which is the polarisation that an equal pressure on all sides gives, is 1.5 pC/N in size. For a field along the polar axis, in whichever sense gives the larger result, the least of the three principal strain coefficients is −2.4 pC/N.", "For comparison, the crystal was relaxed again and calculated wholly in PBEsol, with a U of 3.9 eV on Mn. Its volume there is 0.1% smaller. Its gap on the k-mesh is then 2.18 eV. That gives a largest longitudinal e of 0.32 C/m² and d of 6.5 pC/N. That relaxation, and any run in PBEsol with phonons or Berry phases, count in this record's times, but not in its values.", "The remaining notes are on the crystal's structure and ground state.", "Without a U, the gap in r²SCAN of a compound with moments on an open d shell can be several times too narrow."]}, "run_times": {"this_property": ["r²SCAN finite-difference Γ-point phonons with their ground state (16 atoms, 48 k-points, spin-polarised): 6.5 min on 16 vCPUs (Intel Xeon).", "r²SCAN single point with Berry-phase polarisation, 34 runs (16 atoms, 80 k-points, spin-polarised): 16 to 61 s each on 16 vCPUs, summing to 21 min.", "HSE06 single point (16 atoms, 18 k-points, spin-polarised): 53 s on 16 vCPUs (Intel Xeon).", "HSE06 DFPT permittivity and Born charges with their ground state (16 atoms, 18 k-points, further k-points of its own for the field's response, spin-polarised): 21 min on 32 vCPUs (Intel Xeon).", "PBEsol+U single point (16 atoms, 36 k-points, spin-polarised): 16 s on 4 vCPUs (AMD EPYC).", "PBEsol+U single point (16 atoms, 150 k-points, spin-polarised): 22 s on 16 vCPUs (AMD EPYC).", "PBEsol+U relaxation (16 atoms, 36 k-points, spin-polarised, 6 steps): 17 s on 16 vCPUs (AMD EPYC).", "PBEsol+U single point with band energies, 2 runs (16 atoms, 150 k-points, spin-polarised): 23 s (bands at 21 k-points) and 55 s (bands at 91 k-points) on 16 vCPUs (AMD EPYC).", "PBEsol+U DFPT Γ-point phonons, permittivity and Born charges with their ground state (16 atoms, 54 k-points, further k-points of its own for the field's response, spin-polarised): 3.1 min on 16 vCPUs (Intel Xeon).", "PBEsol+U single point with Berry-phase polarisation, 5 runs (16 atoms, 80 k-points, spin-polarised): 37 to 40 s each on 4 vCPUs (Intel Xeon), summing to 3.2 min.", "PBEsol+U single point with Berry-phase polarisation, 4 runs (16 atoms, 80 k-points, spin-polarised): 14 to 31 s each on 16 vCPUs (Intel Xeon), summing to 86 s.", "Together these used 21 vCPU-hours."]}}